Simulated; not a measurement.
{"formula": "BaTiO3", "space_group": "R3m", "property": "point defect", "of": {"defect": "O vacancy"}, "method": {"name": "DD-RSH-CAM supercell at one k-point, with the atoms relaxed from where r²SCAN left them after a search in PBEsol, and corrected for its size, with r²SCAN's changes of energy in a larger supercell of 130 atoms", "program": "VASP 6.6.1, with our DFT code for the band gap and the permittivities, and pydefect 0.10.1 for the correction", "known_error": "Seven anion vacancies' levels were 0.2 eV from measured ones on average; those tests had no larger supercell and no relaxation in the hybrid."}, "notes": ["Charges from +2 to 0 were calculated, in a supercell of 60 atoms whose images lie 9.8 Å apart. There, at one mean-value k-point, away from Γ, VASP relaxed six defect structures with PBEsol, and then, with r²SCAN, the best at each charge that the defect held. A relaxation stops, often at its first step in the second functional, once it is predicted to gain under 4 meV more in the first or 8 meV in the second, and that gain is counted. One that runs out of steps may have up to 50 meV left. The size correction (after Kumagai and Oba) uses a static permittivity of 24 to 46 by axis.", "The remaining notes are on the crystal's structure and ground state.", "The gap in r²SCAN is typically 20 to 30% too narrow, by our tests."], "caution": "Some of these results are doubtful; see the notes after them.", "structure": {"cell": {"a": 5.68, "c": 6.994}, "sites": [["Ba", "3a", 0, 0, 0], ["Ti", "3a", 0, 0, 0.4865], ["O", "9b", 0.1635, 0.8365, 0.3496]], "relaxed_in": "r²SCAN", "starting_structure": "a measured one from the Crystallography Open Database"}, "values": {"host_band_gap_eV": 5.22, "stable_charges": null, "transition_levels": [{"charges": "+2/+1", "above_valence_band_eV": null, "below_conduction_band_eV": null}, {"charges": "+1/0", "above_valence_band_eV": null, "below_conduction_band_eV": null}]}, "ground_state": {"method": "r²SCAN", "program": "our DFT code", "energy_above_hull_meV_per_atom": 0, "magnetic_order": "none"}, "notes_on_the_results": {"notes": ["VASP then relaxed the perfect cell and two of the defect's structures in DD-RSH-CAM, on the same lattice. The perfect cell's atoms moved by up to 0.03 Å, which gained 0.18 eV, and the defect's structures were given the same moves beforehand. The valence-band top is the perfect cell's highest level, moved by r²SCAN's step from its k-point to the true top. The gap of 5.22 eV is DD-RSH-CAM's by our DFT code on r²SCAN's structure, plus the 0.26 eV by which relaxing widened it at the cell's k-point. DD-RSH-CAM's share of exact exchange falls from 100% at short range to 19% at long range, which is the inverse of the crystal's electronic permittivity, and is half way between at 0.3 Å. Where a band edge is made of d levels whose shell isn't full, DD-RSH-CAM's gap can be far too wide: by 1 to 3 eV in the monoxides from MnO to NiO (Liu et al., 2020, J. Phys.: Condens. Matter 32, 015502). In our tests it is 0.7 eV too wide in TiO₂, whose shell is empty, and in LiCoO₂, whose cobalt has no moment, it is 6.5 eV where HSE06 gives 4.2.", "The study in r²SCAN has these doubts. An electron traps itself beside it by 0.41 eV, and in the perfect crystal by 0.27 eV, so the defect hardly binds it, and the energy and levels at a charge of +1 aren't counted. The hybrid started only from its structures, so a level beside a charge of +1 isn't settled here either.", "With r²SCAN, VASP also relaxed the states that are stable or nearly so in a larger supercell, of 130 atoms whose images lie 12.7 Å apart, and corrected them likewise. That changed their energies by 0.00 eV at +2 and −0.10 eV at +1. DD-RSH-CAM wasn't run in that cell, and its energies at those charges are given the same changes.", "As the Fermi level rises through the gap, the defect's charge seems to go from +2 to +1, then 0. (+2/+1) isn't settled, and came out 3.78 eV above the valence-band top and 1.44 eV below the conduction-band bottom. (+1/0) isn't settled: at a charge of 0, a further electron may well be held like the one before it, but this method can't show by how much. It isn't known whether the defect can turn negative.", "Counting from the valence-band top, the study from r²SCAN's energies, in HSE06's gap of 4.0 eV, has (+2/+1) at 3.55 eV; (+1/0) not settled. That puts (+2/+1) 0.41 eV below HSE06's conduction-band bottom. That study's energy at a charge of +1 isn't plain r²SCAN's, whose self-interaction tends to spread a carrier. The trapped electron's energy is taken from its orbital, as calculated in the same structure without that carrier. Not all of that study's levels are settled.", "At a charge of +2, its 2 nearest Ti (at first 1.84 to 2.20 Å away) move about 0.3 Å outwards. At a charge of +1, with one unpaired electron and 92% of the atoms' spin on one Ti, its 2 nearest Ti (at first 1.84 to 2.20 Å away) move about 0.25 Å outwards.", "The defect's own relaxation in DD-RSH-CAM gained 0.07 eV at +2 and 0.14 eV at +1. With self-interaction taken out, the study in r²SCAN traps an electron 0.41 eV from the conduction-band bottom, at a charge of +1. Methods can differ by half an eV or more on such a carrier, even on one structure.", "The following capture's numbers are only for information, and aren't settled, since its level isn't. At a charge of +1 the defect can capture a hole from the valence-band top, which frees 3.78 eV. The atoms then move, by 1.8 amu^½ Å in mass-weighted distance, and give 1.50 eV to phonons, so the emission peaks at 2.28 eV. Of that relaxation, 0.43 eV is the correction for the cell's size, mostly for the ions' polarisation beyond it. The motion and its forces are only those within the cell. By the forces that set off that motion, the phonons' mean energy is 81 meV, and so the Huang–Rhys factor is 19. That makes the band 0.82 eV wide at half its height in the cold, and 0.86 eV at 300 K. The two states' parabolas cross 0.87 eV up, which is the classical barrier to capture without light. Any error in DD-RSH-CAM's gap passes into these energies."]}, "run_times": {"this_property": ["Our DFT code, r²SCAN DFPT permittivity and Born charges with their ground state (5 atoms, 128 k-points, 128-point k-mesh for the density and further k-points of its own for the field's response): 5 s on 4 vCPUs (AMD EPYC).", "Our DFT code, RPA@r²SCAN dielectric matrix at one q-point with its ground state (5 atoms, 2×2×2 k-mesh, 585 empty bands, 150 eV screening cutoff): 3 s on 4 vCPUs (AMD EPYC).", "Our DFT code, DD-RSH-CAM single point (5 atoms, 128 k-points): 12 s on 16 vCPUs (AMD EPYC).", "Our DFT code, DD-RSH-CAM's screened stand-in single point with band energies (5 atoms, 128 k-points, bands at 2 k-points): 19 s on 16 vCPUs (AMD EPYC).", "Our DFT code, r²SCAN single point, 2 runs (5 atoms): 6 s (128 k-points) and 8 s (9×9×9 k-mesh) on 4 vCPUs (AMD EPYC).", "Our DFT code, HSE06 single point with band energies (5 atoms, 128 k-points, bands at 2 k-points): 14 s on 16 vCPUs (AMD EPYC).", "Our DFT code, r²SCAN single point with band energies (5 atoms, 250 k-points, bands at 4 k-points): 6 s on 4 vCPUs (AMD EPYC).", "Our DFT code, r²SCAN DFPT Γ-point phonons, permittivity and Born charges with their ground state (5 atoms, 128 k-points, 128-point k-mesh for the density and further k-points of its own for the field's response): 19 s on 4 vCPUs (AMD EPYC).", "pydefect, finite-size charge corrections, 16 runs: 2 to 4 s each on 4 vCPUs (AMD EPYC), summing to 38 s.", "Its runs, timed or not, include those on the perfect crystal, and the semilocal search for the defect's structures."]}}